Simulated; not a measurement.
{"formula": "Sc6FeCu5", "space_group": "Immm", "property": "magnetic ground state among collinear orders", "method": {"name": "r²SCAN", "program": "dft", "known_error": "On metals of V to Ni other than oxides and halides in our tests, it told rightly whether a magnet has a net moment or is an antiferromagnet in 82 of 96, made strong magnets' net moments 14% too large on average, and gave moments to 13 of 22 that have no magnetic order. Its competing phases and elements may have used any of our builds. Put on one zero, their energies agreed within 0.13 meV per atom in nine of ten, but about one magnetic run in fifty ended in another state."}, "notes": ["The moments are spins alone, and a site's is that within a sphere whose radius is about 0.4 of its atom's shortest bond.", "A label such as Sc2 counts that element's sites, in the structure's order.", "r²SCAN puts the magnetic metals Cr, Fe and Co too low in energy beside many of their compounds, so one that has been made can seem unstable, most of all where that element is among its competing phases.", "Plain r²SCAN's moments in the antiferromagnetic metals that we tested were about right where the measured ones are large, but 1 to 2 μB too high where those are about 2 μB or less. Plain r²SCAN also gives moments, small or large, to many metals that have no magnetic order."], "caution": "Some of these results are doubtful; see the notes after them.", "structure": {"cell": {"a": 4.567, "b": 6.426, "c": 13.721}, "sites": [["Sc", "4g", 0, 0.2436, 0], ["Sc", "8l", 0, 0.2535, 0.3359], ["Fe", "2b", 0, 0.5, 0.5], ["Cu", "2c", 0.5, 0.5, 0], ["Cu", "4i", 0, 0, 0.165], ["Cu", "4j", 0.5, 0, 0.3329]], "relaxed_in": "r²SCAN", "starting_structure": "a calculated one from the Alexandria database"}, "values": {"magnetic_order": "antiferromagnetic", "kind_of_order_is_decided_in_this_method": true, "net_moment_μB_per_formula_unit": 0.0, "site_moments_μB": {"Sc2": [0.07, -0.07], "Fe": [1.62, -1.62]}, "list_of_orders": [{"order": "the ground state's order (spins opposed in all of the Fe–Fe pairs at 4.56 Å, none at 6.45 Å and half at 7.90 Å)", "energy_meV_per_magnetic_atom": -9.5}, {"order": "spins opposed in none of the Fe–Fe pairs at 4.56 Å, none at 6.45 Å and all at 7.90 Å", "energy_meV_per_magnetic_atom": -7.3}, {"order": "parallel spins", "energy_meV_per_magnetic_atom": 0}, {"order": "spins opposed in none of the Fe–Fe pairs at 4.56 Å, all at 6.45 Å and half at 7.90 Å", "energy_meV_per_magnetic_atom": 28}]}, "ground_state": {"method": "r²SCAN", "program": "dft", "energy_above_hull_meV_per_atom": 46}, "notes_on_the_results": {"notes": ["By their coarse meshes of k-points, the list's energies can be several meV off.", "Spins are opposed in all of the Fe–Fe pairs at 4.57 Å and in none at 6.43 Å. The spins form alternating (101) layers, 4.3 Å apart.", "This is the lowest state found from ten collinear starts. The list's distances and energies, per Fe, are from rougher runs with fewer k-points, on the structure relaxed from parallel spins. With the two compared states relaxed and with the full k-points, this state lies 4.2 meV per Fe below parallel spins. The list leaves out further states, from +30 up."]}}